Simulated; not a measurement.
{"formula": "Cs2RbBiF6", "space_group": "Fm-3m", "property": "electric field gradients and quadrupole couplings", "method": {"name": "r²SCAN", "program": "dft", "known_error": "In our tests on 74 crystals, 83 quadrupole couplings of various elements lay typically 10% from the measured ones, and within 25% four times in five, though small ones can be far off."}, "notes": ["The gradients are for atoms at rest. Vzz is the tensor's principal value of largest size.", "Spin–orbit coupling is left out, which can move the gradients at and beside Bi. In our tests it moved some heavy elements' by next to nothing, and Bi's in Bi₂Se₃ by over half.", "The remaining notes are on the crystal's structure and ground state.", "A real form can lie above another if it is made at high pressure or temperature. DFT can also misrank two forms, as r²SCAN puts rutile above anatase, and hcp Co above bcc.", "Without spin–orbit coupling, the gap in r²SCAN of a compound of Pb, Bi or Po can be far wider than the real one, as it is in PbTe and Bi₂Te₃.", "With spin–orbit coupling a gap in r²SCAN is usually too narrow, so it needn't be nearer the real one than the gap without."], "values": {"sites": {"Cs": {"Vzz_1e21_V_per_m2": 0.0}, "Rb": {"Vzz_1e21_V_per_m2": 0.0}, "Bi": {"Vzz_1e21_V_per_m2": 0.0}, "F": {"Vzz_1e21_V_per_m2": 3.02, "asymmetry": 0.0, "Vzz_axis": "along ⟨100⟩ (towards a neighbouring Bi)"}}}, "structure": {"cell": {"a": 9.813}, "sites": [["Cs", "8c", 0.25, 0.25, 0.25], ["Rb", "4a", 0, 0, 0], ["Bi", "4b", 0.5, 0.5, 0.5], ["F", "24e", 0.2703, 0, 0]], "relaxed_in": "r²SCAN", "starting_structure": "a measured one from the Crystallography Open Database"}, "ground_state": {"method": "r²SCAN", "program": "dft", "energy_above_hull_meV_per_atom": 19, "magnetic_order": "none"}, "notes_on_the_results": {"notes": ["Among the atoms of F, Vzz lies along 3 different directions.", "By Löwdin's projections, F's p orbital along the axis of Vzz holds 1.84 electrons, and the two across it 1.92 each on average. These counts move charge from anions to cations, so they compare only between sites with like neighbours, and to about 0.03 electron. In our tests an imbalance of under 0.2 electron followed the gradient poorly.", "The remaining notes are on the crystal's structure and ground state.", "The crystal lies 19 meV per atom above another structure of this formula, one from Alexandria in space group P2_1/c."]}, "run_times": {"this_property": ["r²SCAN single point with electric field gradients (10 atoms, 6×6×6 k-mesh): 7 s on 4 vCPUs (AMD EPYC).", "r²SCAN single point (10 atoms, 6×6×6 k-mesh): 8 s on 4 vCPUs (AMD EPYC).", "Together these used 60 vCPU-seconds."]}}